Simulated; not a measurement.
{"property": "binding energies and charge levels of a defect pair", "host": "wurtzite GaN", "formula": "GaN", "space_group": "P6_3mc", "defect": "Zn on a site of Ga next to an interstitial Li", "symbol": "Zn_Ga–Li_i", "method": "The defects' values and the gaps are calculated by DFT, and not measured. The main ones are the hybrid HSE06's, with r²SCAN's beside them where those were obtained. The program is the DFT code, a plane-wave PAW code, at 420 eV, with one mean-value k-point in each supercell. In every functional the cell is held at r²SCAN's lattice, and the host's sites and the distances between them are r²SCAN's. At each charge r²SCAN relaxed many starts in the small cell (sites, bonds made or broken, spins and random moves), and the best of those in the main cell. HSE06 then relaxed the best few at the charges that might be stable, with further starts where a carrier might settle on one atom. Charged cells have Kumagai and Oba's correction (Phys. Rev. B 89, 195205), by our own code, with the static permittivity. Band edges are the perfect crystal's in the same functional, a hybrid's from a coarse mesh plus r²SCAN's change to a fine one, and they aren't shifted to the measured gap. As a check of the size, r²SCAN's lowest structures were relaxed again in the large cell. There is no spin–orbit coupling, dispersion term or vibrational energy. Each run's spin is collinear and fixed. Open shells with no net spin were tried only on dangling bonds in a covalent crystal, or where some moments had turned over by themselves. Holes on separate anions were mostly tried only with parallel spins, so their net spin is undecided.", "known_error": "Against 60 measured levels of pairs, most of them in Si and none a deep one in an oxide, this method's HSE06 missed by 0.09 eV on average and by at most 0.42, so close levels or spins may be in the wrong order, and 14 of the 60 came out metastable or at or beyond a band's edge. Against 18 measured binding energies HSE06 missed by 0.21 eV on average and by at most 0.74, nearly always binding too strongly. Other functionals' values weren't checked against measurements. Levels in wide-gap oxides and nitrides are probably less sure, since they move with the share of exact exchange. The large cell moved about 95% of r²SCAN's levels and bindings by 0.09 eV or less, though it tends to move a layered host's further. Searching 61 defects again, with three times the random moves, found a lower state in HSE06 for 5 of them, by 0.2 to 0.5 eV, and at 7 of 183 stable charges.", "definitions": "The two parts are nearest neighbours of their kinds of site, and an interstitial lies beside its partner or on an atom beside it. A binding energy is the separate parts' energy less the pair's, so it's positive where they attract. At a fixed charge the parts share it in the cheapest way that their counted states allow, which may leave a hole (h⁺) or an electron (e⁻) to the crystal. At a given Fermi level each has its own stable charge, and electrons come and go at that level. A neutral defect is the lowest of its neutral state and its charged ones with their carriers given to the crystal, at the band's edge or self-trapped. Each charge has the lowest sites, shape and spin that were found for it, so a level may join states on unlike sites. Levels are thermodynamic. Stable charges, structures and unlabelled values are HSE06's. A level at or just beyond an edge is of a localised state, and may lie inside the real gap, above all where HSE06's is too narrow. Another functional's values are for the same charges, from its own valence band, and may lie outside its own gap. They're left out where no such state was obtained in it, or its lowest isn't counted. A state isn't counted if a carrier has over 30% of its weight spread on the far half of the atoms, so shallow, hydrogen-like levels are missing, and such a donor or acceptor shows as charged across the gap. Nor is one in which the host breaks down at an extreme charge, by joining its anions with more holes than the parts bring or by further atoms leaving their sites, though most that have a milder charge's shape do count, as do most pairs with v_O at +2. Such states weren't searched in full. A state's energy is its cell's less the perfect cell's, with its electrons exchanged at the valence band's top and no reservoir for its atoms. Its nearest atoms are in Å from its middle. An atom's moment is the spin in its share of the cell, which can be a neighbour's dangling bond's. A small v is a vacancy.", "notes_with_values_in_HSE06_unless_they_name_another_method": [], "band_gap_eV": {"HSE06": 3.2, "r2SCAN": 2.35}, "binding_energies": {"at_fixed_charge": [{"reaction": "Zn_Ga(-1) + Li_i(+1) → Zn_Ga–Li_i(0)", "binding_eV": {"HSE06": 0.74, "r2SCAN": 0.74, "r2SCAN_in_the_large_cell": 0.73}}], "by_fermi_level_in_HSE06": [{"fermi_level": "the valence band's top", "reaction": "Zn_Ga(0) + Li_i(+1) + e⁻ → Zn_Ga–Li_i(0)", "binding_eV": {"HSE06": 0.4}}, {"fermi_level": "mid-gap", "reaction": "Zn_Ga(-1) + Li_i(+1) → Zn_Ga–Li_i(0)", "binding_eV": {"HSE06": 0.74}}, {"fermi_level": "the conduction band's bottom", "reaction": "Zn_Ga(-1) + Li_i(+1) → Zn_Ga–Li_i(0)", "binding_eV": {"HSE06": 0.74}}], "between_neutral_defects_in_HSE06": {"binding_eV": {"HSE06": 3.6}, "with_their_carriers_in_the_crystal": ["Li_i(+1)"]}}, "stable_charges_in_HSE06": [0], "charge_transition_levels": [], "parts_alone": {"Zn_Ga": {"stable_charges_in_HSE06": [0, -1], "charge_transition_levels": [{"transition": "(0/-1)", "above_valence_band_eV": {"HSE06": 0.34, "r2SCAN": 0.2, "r2SCAN_in_the_large_cell": 0.19}, "below_conduction_band_in_HSE06_eV": 2.86}]}, "Li_i": {"stable_charges_in_HSE06": [1], "charge_transition_levels": []}}, "states": [{"method": "HSE06", "charge": 1, "stable_for_fermi_levels_eV": null, "net_spin_μB": 1, "structure": "One Li lies between the sites, with 3 N at 1.93 to 2.01 Å, 1 Zn at 2.26 Å and 5 Ga at 2.32 to 2.47 Å. One Zn lies on a 4-fold site of Ga, with 4 N at 1.93 to 2.10 Å and 1 Li at 2.26 Å. Those two atoms are 2.26 Å apart. Its largest moments, in μB, are 0.14 on N.", "energy_eV": {"HSE06": 261.278}, "of_which_Kumagai_Oba_correction_eV": 0.142}, {"method": "HSE06", "charge": 0, "stable_for_fermi_levels_eV": [0.0, 3.2], "net_spin_μB": 0, "structure": "One Li lies between the sites, with 5 N at 1.93 to 2.51 Å, 1 Zn at 2.24 Å and 5 Ga at 2.32 to 2.50 Å. One Zn lies on a 4-fold site of Ga, with 4 N at 1.93 to 2.12 Å and 1 Li at 2.24 Å. Those two atoms are 2.24 Å apart.", "energy_eV": {"HSE06": 261.184}, "of_which_Kumagai_Oba_correction_eV": 0, "nearest_atoms": ["Li 0.82 -0.47 0.60", "Zn -0.82 0.47 -0.60", "N -0.66 0.38 1.51", "N -2.41 1.39 -1.20", "N 0.90 -2.32 1.42", "N 2.46 0.38 1.42", "N -0.66 -1.49 -1.14", "N 0.96 1.32 -1.14", "Ga 0.90 -2.46 -0.59", "Ga 2.58 0.45 -0.59", "Ga -0.75 -1.46 2.15", "Ga 0.89 1.38 2.15", "Ga 2.53 -1.46 2.12", "N 2.49 -1.44 -1.13"], "next_state_found": {"method": "HSE06", "higher_by_eV": {"HSE06": 0.06}, "net_spin_μB": 0, "structure": "One Li lies between the sites, with 3 N at 1.90 to 1.97 Å, 1 Zn at 2.32 Å and 5 Ga at 2.34 to 2.41 Å. One Zn lies on a 4-fold site of Ga, with 4 N at 1.97 to 2.10 Å and 1 Li at 2.32 Å. Those two atoms are 2.32 Å apart."}}], "search": {"charges_tried": [-2, -1, 0, 1, 2, 3, 4], "r2SCAN_relaxations_in_the_small_cell": 378, "r2SCAN_relaxations_in_the_main_cell": 24, "HSE06_relaxations": 9}, "host_crystal": {"lattice": "relaxed in r²SCAN", "primitive_cell_Å": ["3.1830 0.0000 0.0000", "-1.5915 2.7566 0.0000", "0.0000 0.0000 5.1833"], "atoms_Å": ["Ga 0.0000 1.8377 0.0001", "Ga 1.5915 0.9189 2.5917", "N 0.0000 1.8377 1.9530", "N 1.5915 0.9189 4.5447"], "static_permittivity_in_r2SCAN_xx_yy_zz": [9.6, 9.6, 10.6], "supercells": {"small": {"atoms": 72, "nearest_image_Å": 9.9}, "main": {"atoms": 156, "nearest_image_Å": 12.6, "matrix": [[3, -1, 1], [-2, -3, 2], [1, -2, -2]], "k_point": [0.23, 0.27, 0.25]}, "large": {"atoms": 312, "nearest_image_Å": 16.4}}}, "run_times": ["search of many r²SCAN relaxations, four at a time, in the small cell, 11 runs (72 to 73 atoms): 472 to 1,212 s each on 16 vCPUs (AMD EPYC).", "r²SCAN relaxation, in the main cell, 25 runs: 38 to 207 s each on 8 vCPUs (AMD EPYC).", "HSE06 band edges, in the primitive cell (4 atoms): 11 s on 32 vCPUs (AMD EPYC).", "r²SCAN band edges, in the primitive cell, 2 runs (4 atoms): 6 to 9 s each on 32 vCPUs (AMD EPYC).", "HSE06 relaxation, in the main cell, 10 runs: 6 to 19 s each on one H100.", "r²SCAN relaxation, in the large cell: 58 s on 32 vCPUs (AMD EPYC).", "r²SCAN relaxation, in the large cell, 2 runs: 6 to 8 s each on one H100."]}